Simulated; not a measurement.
{"material": "amorphous Al₀.₅Sm₀.₅O₁.₀₉N₀.₂₇ on Si", "family": "amorphous insulators on silicon, germanium and other cubic channels", "design": {"channel": "Si", "host": "Sm", "guest": "Al", "share": 0.5, "nitrogen": 0.2}, "what": "one cell of amorphous Al₀.₅Sm₀.₅O₁.₀₉N₀.₂₇", "formula": "Al23Sm23N12O51", "method": "Quenched from the melt with the learned potential PET-MAD, which also gave the vibrations, and relaxed with its cell in r²SCAN (our DFT code). The gap with vibrations is from one snapshot, so its difference from the gap at rest is noisy. A gap is at Γ. It passes over one filled level for every 20 anions, and up to as many empty ones that are spread over fewer than ten atoms. The optical permittivity is from r²SCAN in VASP.", "check_against_measurements": {"summary": "This method failed its check, against internal photoemission from one group on 12 channels and photoemission from seven groups on silicon. Between channels, a change in the insulator's conduction edge over the channel's valence edge was 0.68 eV off (root mean square), where 0.5 was allowed and predicting no change gives 0.70. A change of insulator was 0.69 eV off for electrons, against 0.64, and 0.87 for holes, against 0.92. Without silica, both were about twice as far off as predicting no change. Against internal photoemission, the conduction edges of insulators other than silica lay 0.5 eV too low on silicon, on average, and 0.5 eV too high on germanium. Barriers for holes were 0.7 eV too high on average, and Al₂O₃'s and HfO₂'s on silicon 0.9 to 2.3 eV too high. Nine of the alloy channels weren't compared, SiGe among them. The channel's gap, which the barrier for electrons subtracts, is unchecked, as are the density, the permittivity and the bonds.", "properties": {}}, "known_limit": "Where our DFT code holds a lanthanide's 4f shell in the core, it uses pslibrary's PAW files with an added f projector. That projector was set by agreement with VASP, so a repeat in VASP isn't wholly independent.", "caveats": ["The learned potential treated Sm as Y. DFT has Sm with its 4f shell in the core, so the edges leave out any 4f levels.", "By our own rule, a cell is partly crystallised if its cations' strongest Bragg peak is over half a perfect crystal's. Glassy ones have 0.15 to 0.4 of it, and some lie between.", "The hybrid's gaps of these glasses can miss those of real films by about 2 eV either way. Silica's is 9.9 eV against a measured 8.9 (Afanas'ev and Stesmans, 2000)."], "quench_ps": 14.1, "partly_crystallised": false, "density_g_cm3": 5.446, "optical_permittivity_zz": 3.74, "gap_ev": {"r2scan": 3.29, "hse06": 4.085, "dielectric_dependent_pbe0": 4.949, "dielectric_dependent_pbe0_with_vibrations": 4.811}, "cations": {"Al": {"anions_around": 3.957, "median_bond_angstrom": 1.798}, "Sm": {"anions_around": 6.304, "median_bond_angstrom": 2.387}}, "largest_force_left_ev_angstrom": 0.034, "structure_from_learned_potential": {"lattice_angstrom": [[11.367, 0.0, 0.0], [0.0, 11.367, 0.0], [0.0, 0.0, 11.367]], "sites_fractional": [["Sm", 0.6761, 0.024, 0.6774], ["Al", 0.0482, 0.7833, 0.2419], ["Sm", 0.1648, 0.0389, 0.3984], ["O", 0.9535, 0.8109, 0.8853], ["Al", 0.2772, 0.9407, 0.1418], ["O", 0.3354, 0.1113, 0.4494], ["Al", 0.7852, 0.4561, 0.323], ["O", 0.2073, 0.6624, 0.5749], ["O", 0.0912, 0.099, 0.7898], ["N", 0.1098, 0.6538, 0.3282], ["O", 0.9725, 0.096, 0.3564], ["Sm", 0.715, 0.2667, 0.8372], ["O", 0.7443, 0.2669, 0.0317], ["O", 0.8549, 0.9801, 0.5873], ["O", 0.6304, 0.9461, 0.3205], ["O", 0.4195, 0.2641, 0.2971], ["Sm", 0.8911, 0.8072, 0.6943], ["O", 0.4287, 0.1826, 0.0487], ["Al", 0.701, 0.3141, 0.5564], ["Sm", 0.2942, 0.7518, 0.3358], ["Al", 0.2098, 0.8191, 0.6187], ["Al", 0.7782, 0.6744, 0.4835], ["N", 0.1499, 0.9115, 0.2353], ["Sm", 0.5171, 0.5586, 0.4068], ["O", 0.1536, 0.3967, 0.3509], ["N", 0.1987, 0.1882, 0.1907], ["O", 0.8461, 0.6284, 0.7505], ["Al", 0.3006, 0.542, 0.6345], ["Al", 0.9897, 0.1389, 0.9069], ["O", 0.4806, 0.8301, 0.9429], ["N", 0.195, 0.7339, 0.9378], ["Sm", 0.9591, 0.1309, 0.6431], ["N", 0.5275, 0.1361, 0.7699], ["O", 0.8019, 0.5646, 0.027], ["Sm", 0.2846, 0.3015, 0.449], ["O", 0.0263, 0.5518, 0.9149], ["Sm", 0.8943, 0.3962, 0.0422], ["O", 0.8233, 0.4191, 0.8514], ["Al", 0.4266, 0.3212, 0.9885], ["O", 0.6291, 0.4389, 0.291], ["Al", 0.5459, 0.3277, 0.2294], ["Sm", 0.8272, 0.9643, 0.3776], ["O", 0.7609, 0.6094, 0.3451], ["O", 0.8278, 0.0533, 0.1534], ["O", 0.6496, 0.609, 0.5525], ["N", 0.4347, 0.5411, 0.7274], ["Sm", 0.0233, 0.0887, 0.1626], ["Al", 0.0349, 0.7025, 0.9625], ["O", 0.3116, 0.2406, 0.6503], ["O", 0.3606, 0.803, 0.1471], ["O", 0.7069, 0.8771, 0.8125], ["O", 0.3751, 0.5776, 0.2774], ["Al", 0.4909, 0.5417, 0.8835], ["Sm", 0.4749, 0.3257, 0.6864], ["O", 0.0234, 0.482, 0.5321], ["O", 0.2965, 0.9002, 0.7222], ["O", 0.654, 0.4102, 0.6748], ["O", 0.999, 0.7128, 0.1112], ["O", 0.4574, 0.3981, 0.1203], ["N", 0.3909, 0.5901, 0.9998], ["O", 0.799, 0.3668, 0.4503], ["Sm", 0.9932, 0.3232, 0.418], ["Al", 0.0625, 0.6236, 0.4836], ["O", 0.8468, 0.1093, 0.8464], ["O", 0.9967, 0.3008, 0.7245], ["Al", 0.0918, 0.5036, 0.2559], ["Sm", 0.4638, 0.0344, 0.9257], ["Al", 0.7074, 0.1428, 0.1165], ["N", 0.0366, 0.2589, 0.0021], ["O", 0.0735, 0.853, 0.6788], ["O", 0.7688, 0.203, 0.6395], ["O", 0.6236, 0.0344, 0.0368], ["O", 0.6292, 0.198, 0.2368], ["O", 0.24, 0.8817, 0.4811], ["Al", 0.3484, 0.7501, 0.9949], ["Sm", 0.1441, 0.9145, 0.8607], ["Al", 0.6271, 0.7745, 0.9082], ["Sm", 0.217, 0.5383, 0.9097], ["O", 0.3719, 0.4651, 0.5151], ["N", 0.6267, 0.6218, 0.8449], ["O", 0.2745, 0.3355, 0.9491], ["Sm", 0.8147, 0.6853, 0.1684], ["N", 0.9307, 0.4403, 0.2439], ["O", 0.5221, 0.3805, 0.8851], ["O", 0.1944, 0.4648, 0.1259], ["O", 0.4858, 0.7516, 0.4003], ["O", 0.9061, 0.8255, 0.2877], ["Al", 0.3542, 0.1676, 0.1871], ["Al", 0.6008, 0.5635, 0.6907], ["Al", 0.1716, 0.3023, 0.0776], ["Sm", 0.3794, 0.0456, 0.6292], ["N", 0.5412, 0.9824, 0.5436], ["O", 0.7273, 0.8178, 0.4883], ["O", 0.1915, 0.4711, 0.7285], ["O", 0.2844, 0.9772, 0.9914], ["N", 0.6999, 0.796, 0.056], ["O", 0.01, 0.0082, 0.9911], ["Al", 0.3564, 0.5172, 0.1401], ["Al", 0.5837, 0.8604, 0.4511], ["O", 0.3965, 0.0199, 0.2184], ["O", 0.9271, 0.6929, 0.5301], ["Al", 0.7765, 0.5675, 0.8756], ["Sm", 0.5218, 0.1097, 0.3872], ["Sm", 0.1758, 0.2744, 0.7758], ["Sm", 0.8199, 0.9394, 0.9756], ["Sm", 0.5566, 0.8841, 0.1526], ["Sm", 0.976, 0.4864, 0.7228], ["O", 0.5609, 0.2656, 0.5104], ["O", 0.1067, 0.196, 0.5177]]}, "structure_after_r2scan": {"lattice_angstrom": [[11.459, -0.132, 0.348], [-0.132, 11.673, -0.015], [0.348, -0.015, 11.553]], "sites_fractional": [["Sm", 0.6735, 0.0158, 0.6731], ["Al", 0.0418, 0.7817, 0.2359], ["Sm", 0.1669, 0.0391, 0.3983], ["O", 0.9607, 0.8036, 0.8945], ["Al", 0.2733, 0.9336, 0.1451], ["O", 0.3332, 0.1185, 0.4527], ["Al", 0.78, 0.4542, 0.3214], ["O", 0.2918, 0.6763, 0.5669], ["O", 0.0954, 0.0977, 0.7839], ["N", 0.0928, 0.6526, 0.3223], ["O", 0.9727, 0.1041, 0.3561], ["Sm", 0.7215, 0.2636, 0.8378], ["O", 0.7604, 0.259, 0.028], ["O", 0.8622, 0.9742, 0.5892], ["O", 0.6281, 0.9611, 0.3165], ["O", 0.4179, 0.265, 0.2952], ["Sm", 0.901, 0.8049, 0.7006], ["O", 0.4348, 0.1865, 0.0548], ["Al", 0.7019, 0.3139, 0.5572], ["Sm", 0.2848, 0.7428, 0.3507], ["Al", 0.2321, 0.8081, 0.6194], ["Al", 0.7549, 0.686, 0.4852], ["N", 0.1392, 0.9112, 0.235], ["Sm", 0.52, 0.5667, 0.4007], ["O", 0.1475, 0.406, 0.3505], ["N", 0.1978, 0.1985, 0.1912], ["O", 0.8533, 0.6292, 0.7562], ["Al", 0.3251, 0.5458, 0.636], ["Al", 0.9931, 0.1351, 0.9051], ["O", 0.48, 0.8246, 0.9487], ["N", 0.201, 0.73, 0.9466], ["Sm", 0.9597, 0.1352, 0.6445], ["N", 0.526, 0.1337, 0.7729], ["O", 0.8019, 0.5648, 0.0222], ["Sm", 0.2797, 0.3101, 0.4541], ["O", 0.0336, 0.5474, 0.9167], ["Sm", 0.9047, 0.4006, 0.0335], ["O", 0.8207, 0.4243, 0.849], ["Al", 0.4317, 0.3209, 0.9951], ["O", 0.6288, 0.4411, 0.2805], ["Al", 0.5436, 0.3319, 0.2228], ["Sm", 0.8245, 0.9696, 0.3698], ["O", 0.7512, 0.6021, 0.3581], ["O", 0.8275, 0.0575, 0.1598], ["O", 0.6296, 0.6273, 0.5626], ["N", 0.4358, 0.5327, 0.7462], ["Sm", 0.0319, 0.0827, 0.1595], ["Al", 0.0383, 0.6947, 0.9647], ["O", 0.3091, 0.2443, 0.6525], ["O", 0.3493, 0.8003, 0.1512], ["O", 0.7055, 0.8745, 0.8181], ["O", 0.3686, 0.5725, 0.2809], ["Al", 0.4972, 0.537, 0.8943], ["Sm", 0.4754, 0.3249, 0.6955], ["O", 0.9916, 0.4842, 0.5203], ["O", 0.2993, 0.8988, 0.7215], ["O", 0.6584, 0.4187, 0.6652], ["O", 0.9965, 0.7078, 0.1115], ["O", 0.455, 0.4009, 0.1226], ["N", 0.3948, 0.5908, 0.0085], ["O", 0.7886, 0.3585, 0.437], ["Sm", 0.9851, 0.3107, 0.4017], ["Al", 0.0016, 0.6135, 0.4509], ["O", 0.8548, 0.1085, 0.8436], ["O", 0.9956, 0.3039, 0.7354], ["Al", 0.0893, 0.5022, 0.2515], ["Sm", 0.4694, 0.0315, 0.9359], ["Al", 0.7122, 0.1431, 0.1181], ["N", 0.0512, 0.255, 0.9927], ["O", 0.092, 0.8001, 0.6858], ["O", 0.771, 0.2063, 0.635], ["O", 0.6307, 0.0345, 0.0435], ["O", 0.6287, 0.2096, 0.2283], ["O", 0.2334, 0.8844, 0.4868], ["Al", 0.3497, 0.7439, 0.0036], ["Sm", 0.1489, 0.9066, 0.8643], ["Al", 0.6248, 0.7699, 0.9125], ["Sm", 0.2312, 0.5409, 0.9005], ["O", 0.3931, 0.4598, 0.5236], ["N", 0.6288, 0.6213, 0.8468], ["O", 0.2865, 0.3372, 0.9531], ["Sm", 0.8043, 0.6807, 0.1689], ["N", 0.9278, 0.447, 0.2401], ["O", 0.5329, 0.3813, 0.8942], ["O", 0.193, 0.4629, 0.1257], ["O", 0.4955, 0.7648, 0.3653], ["O", 0.8994, 0.8249, 0.2805], ["Al", 0.3508, 0.1694, 0.1898], ["Al", 0.5985, 0.5626, 0.696], ["Al", 0.1765, 0.3034, 0.0759], ["Sm", 0.3743, 0.0533, 0.6344], ["N", 0.5368, 0.9834, 0.5419], ["O", 0.7129, 0.8254, 0.4735], ["O", 0.1965, 0.4797, 0.7117], ["O", 0.28, 0.9763, 0.9993], ["N", 0.6918, 0.7897, 0.058], ["O", 0.0075, 0.0087, 0.9854], ["Al", 0.3532, 0.5149, 0.144], ["Al", 0.5757, 0.871, 0.4398], ["O", 0.3797, 0.0223, 0.2184], ["O", 0.9005, 0.7002, 0.5228], ["Al", 0.7742, 0.5668, 0.8755], ["Sm", 0.5242, 0.1211, 0.3878], ["Sm", 0.173, 0.2806, 0.7881], ["Sm", 0.8164, 0.9383, 0.9796], ["Sm", 0.5467, 0.8756, 0.1645], ["Sm", 0.9836, 0.4908, 0.7165], ["O", 0.5652, 0.2581, 0.5209], ["O", 0.1059, 0.2046, 0.5122]]}, "run_times": ["r²SCAN and HSE06 on the channel's crystal in our DFT code (8 atoms): 26 s on 16 vCPUs (Intel Xeon).", "melt, quench and vibrations of the glass with PET-MAD, 6 runs (109 atoms): 2,143 to 3,160 s each on 4 vCPUs (AMD EPYC).", "r²SCAN relaxation of the glass in our DFT code, 6 runs (109 atoms): 194 to 460 s each on 16 vCPUs (AMD EPYC, Intel Xeon).", "levels of the glass in our DFT code, once with HSE06 and twice with dielectric-dependent PBE0, 6 runs (109 atoms): 229 to 489 s each on 16 vCPUs (AMD EPYC, Intel Xeon).", "melt and quench of the insulator on the channel with PET-MAD, 10 runs (225 atoms): 534 to 1,779 s each on 16 vCPUs (AMD EPYC, Intel Xeon).", "r²SCAN relaxation of the stack in our DFT code, 10 runs (225 atoms): 132 to 338 s each on 16 vCPUs (AMD EPYC, Intel Xeon)."]}